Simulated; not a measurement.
{"step": "CoH(PF3)4* → CoH(PF3)3* + PF3*", "covered_by": "Cl*, 8 in the cell, or 5.4 a nm²", "face": "CoSi₂(111)", "about": "Part of a network of reactions for the thermal atomic layer deposition of CoSi2 on itself. The slab was cut from the crystal at rev-vdW-DF2's lattice (a = 5.349 Å), and is 10.7 Å thick, with its lowest 50% of atoms held and Si outermost. In rev-vdW-DF2 it had the lowest surface energy of 18 endings of 9 low-index faces that aren't polar, each in its smallest cell, at chemical potentials midway between those of the film's equilibria with its two neighbouring solids. In rev-vdW-DF2's tests of this slab with Cl, CO and an adatom, a finer k-mesh than the energies' moved an energy of adsorption by up to 0.02 eV (1.6%), a wider cell (where the site was the same) by 0.01 eV (1.2%), and more held layers by 0.09 eV (7.5%), where the percentages are of those energies' mean size.", "method": "Plane-wave PAW DFT in our DFT code. rev-vdW-DF2 made the structures and vibrations, from starts that learned potentials proposed, and r²SCAN+rVV10, optB88-vdW and RPBE are single points on those structures. optB88-vdW is close kin to rev-vdW-DF2, so their agreement shows little. RPBE has no dispersion, so it binds large fragments too weakly, to the slab and to each other. A star marks what is adsorbed. Energies are electronic, with no zero-point energy unless they say so. PET-MAD ran with D3 dispersion. The slab is Co48Si96, with its lowest 72 atoms held, in a cell of 1.49 nm² by 32.5 Å, with a dipole correction. Its k-mesh is 2×2 shifted for structures and 3×3 shifted for energies, which are extrapolated from a Gaussian smearing of 0.2 eV. Each energy had a search for lower electronic states. rev-vdW-DF2's also tested for a magnet, and the other methods have spin only where it found one. In a bond or a structure the slab's atoms are marked (s) and the layer's (l), and z is from the slab's highest atom under the layer alone. Atoms count as bonded within 1.22 times the sum of their covalent radii plus 0.1 Å, and hollows of different stacking aren't told apart. Wavenumbers are with the slab held still, so by the reduced mass the stretch of a bond to one of its atoms is too low, by up to about half where that atom is much the lighter. The layer is held still too, so the stretch of a heavy atom's bond to one of its light atoms can be several times too low. The layer's copies are spectators, and whatever the equation names is added to them. Every structure has that same count, which stay whole on the slab but are arranged anew, and its energy is taken against the layer alone, as its own search arranged it, which needn't be the lowest way. What is added can squeeze the spectators into the rest of a small cell, which can cost more than on a wide face at this coverage. Only a metal atom that is added, bare or in a complex, may bond to spectators, and not if one of its ligands is their like. Any other bond to one counts as another species, and so as another step. Whether such a layer would form, or last at a process's temperature, isn't tested here. Each reactant and product is at its lowest found, in a cell of its own with the whole layer. But CoH(PF3)4* was sought by landing the free molecule, so a lower form may lie behind a barrier. A path may pass through such a form, and the values still count from the given one.", "the_layer_alone_in_rev-vdW-DF2": {"copies_by_their_bonds": {"Cl to 1 Co and 1 Si": 7, "Cl to 1 Si": 1}}, "search": "The learned potential PET-MAD began 18 scans and 40 guesses with the bonds half made, tried tops in 112 further arrangements of the spectators, and refined the lowest. DFT tried 4 of its lowest paths, and a lower one may exist. Moves between sites, of the spectators too, are taken to be faster than the step.", "known_errors": ["Against 15 barriers of small molecules on Ru, Rh, Ir and NiAl, derived from measurements (three are those of functionals that match molecular beams, one of them RPBE), the mean absolute error was 0.41 eV (46% of the mean size) in rev-vdW-DF2, 0.50 (55%) in r²SCAN+rVV10, 0.35 (39%) in optB88-vdW and 0.16 (18%) in RPBE. On average rev-vdW-DF2 put the 7 from the gas 0.56 eV (77%) too low, the 5 splittings on the surface 0.29 eV (31%) too low and the 3 recombinations 0.28 eV (22%) too high. In rev-vdW-DF2, 29 differences between them of over 0.2 eV (0.87 on average) were 58% off, and 86% had the right sign. So rev-vdW-DF2 missed our pass mark (0.2 eV and 25%, with differences under 50% off and 85% right in sign). RPBE met it. Trends between faces are barely tested. No measured case had a halogen, a precursor or a large ligand, or was on Mo or a silicide.", "In all 26 whole reactions that were checked against tabulated enthalpies (of metal halides, carbonyls and RuO₄), all four methods put the way from the gaseous precursor to the film too far uphill, by a mean 1.6 to 1.9 eV a molecule (47% to 57% of the mean size). Their spread doesn't show this error, and how it's shared among the steps is unknown.", "That check is of clean faces. Among spectators only two values were checked, water's binding among O on Ru and CO's barrier to burning among O on Rh (with 0.44 of a layer, against the measured 0.5), and the mean absolute error was 0.18 eV (20% of the mean size) in rev-vdW-DF2, 0.33 (37%) in r²SCAN+rVV10, 0.18 (21%) in optB88-vdW and 0.27 (30%) in RPBE. These are too few for a pass.", "A lower arrangement may exist. A fragment that is no step's reactant has seldom had such a start.", "Of 161 random states and tops on covered faces, a search twice as long from another seed found one lower by over 0.1 eV for 29 (18%), by 1.12 eV at most, and only a higher one for 25. It found one for 1 of the 2 that had none.", "In 14 random cases with no spin in the narrower cells, VASP's r²SCAN+rVV10 gave the saddles' heights over their two ends within 0.008 eV of this program's on average (1.0% of their mean size), and 0.04 eV at worst."], "outcome": "On the lowest proposed path DFT couldn't converge this step's saddle, so the barrier is only an estimate, which may be too high or too low. The top is no stationary point: DFT relaxed it with its reacting coordinates held where PET-MAD's path was highest, and with springs on any other bond within the adsorbate that was about to part. Its distances from the slab were held too, as a first relaxation slid away from that point or was otherwise unsound. ", "top_above_the_reactants_eV": {"clean": {"rev-vdW-DF2": 1.64, "r²SCAN+rVV10": 1.9, "optB88-vdW": 1.55, "RPBE": 1.81}}, "top_above_the_free_molecule_eV": {"clean": {"rev-vdW-DF2": 1.09, "r²SCAN+rVV10": 1.29, "optB88-vdW": 0.8, "RPBE": 2.07}}, "in_rev-vdW-DF2": {"apart": {"CoH(PF3)4*": "it lies clear of the slab"}, "at_the_top": {"bonds_to_the_slab_Å": {"P11–Si(s)": [2.73], "H18–Si(s)": [1.85]}, "own_bonds_Å": {"Co1–P3": 2.07, "F2–P3": 1.58, "P3–F4": 1.58, "P3–F5": 1.58, "Co1–P7": 2.07, "F6–P7": 1.57, "P7–F8": 1.57, "P7–F9": 1.57, "F10–P11": 1.59, "P11–F12": 1.62, "P11–F13": 1.61, "Co1–P15": 2.08, "F14–P15": 1.58, "P15–F16": 1.58, "P15–F17": 1.58, "Co1–H18": 1.6}, "bader_charge_e": -0.46, "bader_charges_e": {"Co1": 0.13, "F2": -0.82, "P3": 2.34, "F4": -0.79, "F5": -0.8, "F6": -0.78, "P7": 2.39, "F8": -0.79, "F9": -0.78, "F10": -0.8, "P11": 2.19, "F12": -0.81, "F13": -0.79, "F14": -0.82, "P15": 2.35, "F16": -0.79, "F17": -0.79}, "work_function_eV": {"the_layer_alone": 5.09, "with_it": 5.43}, "wavenumbers_cm-1": "59i 11 17 26 30 31 42 46 50 54 59 78 83 90 95 105 113 151 168 181 186 204 210 220 261 290 319 336 337 346 348 357 381 384 386 461 484 491 503 577 628 677 729 781 788 797 809 812 819 823 848 859 868 1345", "to_the_nearest_spectators_Å": ["F2–Cl(l) 3.10", "F10–Cl(l) 3.21", "F2–Cl(l) 3.30"]}}, "notes": ["In RPBE the reactant lies above the free molecule at this structure, so barriers and rates from that state mean little there."], "run_times": ["a search for a fragment's layers with the learned potential PET-MAD (168 atoms): 7,749 s on 16 vCPUs (AMD EPYC).", "anneals by molecular dynamics, and relaxations with a learned potential, and not DFT (152 atoms): 114 s on one shared H100.", "relaxations with a learned potential, and not DFT (152 atoms): 2 s on one shared H100.", "rev-vdW-DF2 relaxation of a slab in our DFT code, 4 runs (152 atoms): 108 to 217 s each on 16 vCPUs (AMD EPYC, Intel Xeon).", "rev-vdW-DF2 single point on a slab in our DFT code, with a search for lower electronic states, 3 runs (152 atoms): 64 to 1,199 s each on 16 vCPUs (AMD EPYC, Intel Xeon).", "a search for a fragment's poses with the learned potential PET-MAD (162 atoms): 2,260 s on 16 vCPUs (Intel Xeon).", "a search for a step's saddles with the learned potential PET-MAD, 2 runs (162 to 170 atoms): 4,463 to 7,165 s each on 16 vCPUs (Intel Xeon).", "a search for a fragment's poses among spectators with the learned potential PET-MAD (170 atoms): 946 s on 16 vCPUs (AMD EPYC).", "rev-vdW-DF2 search for a saddle and its ends in our DFT code, with the learned potential PET-MAD choosing the steps, 2 runs (170 atoms): 10,083 to 13,894 s each on 16 vCPUs (Intel Xeon).", "r²SCAN+rVV10 single point on a slab in our DFT code, with a search for lower electronic states, 2 runs (152 to 170 atoms): 418 to 1,311 s each on 16 vCPUs (AMD EPYC, Intel Xeon).", "optB88-vdW single point on a slab in our DFT code, with a search for lower electronic states, 2 runs (152 to 170 atoms): 128 to 391 s each on 16 vCPUs (AMD EPYC, Intel Xeon).", "RPBE single point on a slab in our DFT code, with a search for lower electronic states, 2 runs (152 to 170 atoms): 98 to 215 s each on 16 vCPUs (AMD EPYC, Intel Xeon).", "rev-vdW-DF2 relaxation of a held top in our DFT code, with the learned potential PET-MAD choosing the steps, 2 runs (170 atoms): 233 to 355 s each on 16 vCPUs (Intel Xeon).", "a run of our DFT code that needed more memory (170 atoms): 659 s on 16 vCPUs (Intel Xeon).", "rev-vdW-DF2 single point on a slab in our DFT code, with a search for lower electronic states (170 atoms): 545 s on 32 vCPUs (Intel Xeon).", "rev-vdW-DF2 force constants of an adsorbate by finite differences in our DFT code, 3 runs (170 atoms): 1,585 to 2,044 s each on 16 vCPUs (Intel Xeon)."]}